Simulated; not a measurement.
{"formula": "YVO3", "space_group": "Imma", "property": "band gap and magnetic moments under pressure", "method": {"name": "r²SCAN+U (U = 1 eV on V), from cells of slightly less and more volume with the shape and atoms relaxed, at 0 K", "program": "dft", "known_error": "In our tests of r²SCAN on nine mostly stiff crystals without moments, the gap's dE/d ln V was on average 1.0 eV from the measured one and its dE/dP 7 meV per GPa, though a soft crystal's error per GPa can be many times that, and those tests say nothing of a magnet's slopes."}, "notes": ["The remaining notes are on the crystal's structure and ground state.", "In our tests on oxides, the gap in r²SCAN with a U missed measured ones by 0.5 eV on average, and was about as often too wide as too narrow.", "r²SCAN+U can choose the wrong magnetic order, or give one to a crystal that really has none."], "caution": "Some of these results are doubtful; see the notes after them.", "structure": {"cell": {"a": 5.343, "b": 7.89, "c": 5.389}, "sites": [["Y", "4e", 0, 0.25, 0.4794], ["V", "4a", 0, 0, 0], ["O", "4e", 0, 0.25, 0.8857], ["O", "8g", 0.25, 0.0664, 0.25]], "relaxed_in": "r²SCAN+U (U = 1 eV on V)", "starting_structure": "a calculated one from the Alexandria database"}, "values": {"gap_slope_with_pressure_meV_per_GPa": 4.3, "gap_slope_with_log_volume_eV": -0.78, "least_direct_gap_slope_with_log_volume_eV": -0.04, "log_moment_slope_with_log_volume": 0.25, "hydrostatic_bulk_modulus_GPa": 180}, "ground_state": {"method": "r²SCAN+U", "program": "dft", "energy_above_hull_meV_per_atom": 60, "band_gap_eV": 1.16, "magnetic_order": "antiferromagnetic"}, "notes_on_the_results": {"notes": ["With 2% less and more volume (steps of 0.02 in ln V), and the shape and atoms relaxed, in the same magnetic order, the pressure changes by +3.77 and −3.45 GPa, which is a bulk modulus of 180 GPa. Each 1% of volume changes a by 0.37%, b by 0.51% and c by 0.11%.", "The r²SCAN+U gap changes by +15 meV when squeezed and by −16 meV when stretched, so dE/d ln V is −0.78 eV and dE/dP is 4.3 meV per GPa.", "The least direct gap changes by +1 meV when squeezed and by −1 meV when stretched, so its dE/d ln V is −0.04 eV and its dE/dP is 0.2 meV per GPa.", "The integral of the spin density's size, which is 0.41 μB per atom, changes by −0.50% when squeezed and by +0.50% when stretched, so d ln m/d ln V is 0.25.", "Its elastic constants didn't settle whether the structure is mechanically stable, and these results are for it with its symmetry kept.", "A slope of under 1 eV in the volume is within the method's error, so even its sign is unsure.", "The remaining notes are on the crystal's structure and ground state.", "The crystal lies 60 meV per atom above another structure of this formula, a measured one (COD 1531189) in space group Pnma."]}, "run_times": {"this_property": ["r²SCAN+U relaxation in a fixed cell, 6 runs (20 atoms, 200 k-points, spin-polarised): from 23 s (1 step) to 43 s (4 steps) on 16 vCPUs (AMD EPYC), summing to 3.5 min.", "r²SCAN+U single point with band energies, 3 runs (20 atoms, 200 k-points, bands at 56 k-points, spin-polarised): 21 to 27 s each on 16 vCPUs (AMD EPYC), summing to 71 s.", "Together these used 75 vCPU-minutes."]}}